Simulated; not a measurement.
{"formula": "Ag3Au5", "space_group": "Pmm2", "property": "orbital make-up of the electronic states", "method": {"name": "r²SCAN, with Löwdin's projections of the states", "program": "our DFT code", "known_error": "In our tests on 61 crystals, our DFT code and VASP agreed within 0.05 eV on a centre and 1 point on a share nine times in ten, but another choice of orbitals often changes a share by 10 to 60% of itself, and typically moves a centre by 0.1 eV, or by 0.3 for an early metal's d and 0.7 for a metal's p."}, "notes": ["Our DFT code projects the states on free atoms' orbitals, made orthogonal by Löwdin's method, and our own script averages over energy, so counts and shares are approximate.", "A shell's centre is the mean energy of the middle 80% of its filled states, over all its element's atoms, and its marks are the means around their 10% and 90% points. Its count includes its share of the bonds, so a formally empty shell has one too.", "Energies are from the Fermi level, and states are counted down to −12 eV. A shell may have gaps between its marks, so its centre is a mean and needn't be a level. Weight in a distant band can pull a mark far out, and the centre too.", "Densities of states are of both spins, and are converged to about 5%, except beside narrow peaks and in dips. Those at the Fermi level are averaged over about 0.1 eV, so beside a steep edge they take in its tail.", "These states are calculated without spin–orbit coupling, which would split Au 5d."], "caution": "Some of these results are doubtful; see the notes after them.", "structure": {"cell": {"a": 4.139, "b": 5.795, "c": 5.807}, "sites": [["Ag", "1a", 0, 0, 0], ["Ag", "2h", 0.5, 0.2495, 0.2495], ["Au", "1a", 0, 0, 0.4971], ["Au", "1b", 0, 0.5, 0.4961], ["Au", "1b", 0, 0.5, 1.0001], ["Au", "2h", 0.5, 0.2488, 0.7514]], "relaxed_in": "r²SCAN", "starting_structure": "a calculated one from the Alexandria database"}, "values": {"filled_shells": {"Ag 4d": {"electrons_per_atom": 9.9, "centre_eV": -4.63, "lower_mark_eV": -6.2, "upper_mark_eV": -2.9}, "Au 5d": {"electrons_per_atom": 9.8, "centre_eV": -4.28, "lower_mark_eV": -6.3, "upper_mark_eV": -2.5}}, "states_at_the_fermi_level_per_eV_per_atom": 0.28, "mean_states_per_eV_per_atom_in_ranges_from_the_fermi_level": {"−1.5 to 0 eV": 0.25, "−0.3 to 0 eV": 0.26, "0 to 0.3 eV": 0.25, "0 to 1.5 eV": 0.25}, "shares_at_the_fermi_level_percent": {"Au 5d": 19, "Ag 4d": 6, "the rest": 75}, "states_at_the_fermi_level_per_eV_per_atom_of_its_element": {"Ag 4d": 0.047, "Au 5d": 0.086}}, "ground_state": {"method": "r²SCAN", "program": "our DFT code", "energy_above_hull_meV_per_atom": 9, "magnetic_order": "none"}, "notes_on_the_results": {"notes": ["Within 1.5 eV of the Fermi level the density of states, per eV and atom and averaged over about 0.1 eV, is highest (0.28) at the Fermi level. Within 1.5 eV of the Fermi level it is lowest (0.23) at +0.45 eV.", "The rest of the states lies in shells that aren't named, such as most elements' outer s, or in no orbital, as between the atoms. At the Fermi level it is so large that the named shells are a poor description. Most metals' empty p shells aren't projected on, so their neighbours' counts and shares take in part of that weight.", "The remaining notes are on the crystal's structure and ground state.", "Another structure of this formula, one from Alexandria in space group Cmmm, lies 9 meV per atom below the crystal."]}, "run_times": {"this_property": ["Our DFT code, r²SCAN single point with density of states (8 atoms, 324 k-points, 2,304-point k-mesh for the density of states): 66 s on 16 vCPUs (Intel Xeon)."]}}